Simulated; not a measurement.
{"formula": "CsRb2AgF4", "space_group": "Cmcm", "property": "spin–orbit splittings at the band edges", "method": {"name": "r²SCAN with spin–orbit coupling", "program": "dft", "known_error": "In our tests on 11 semiconductors with no atom heavier than tellurium, r²SCAN's split-off energies were typically 5% under the measured ones (in Carrier and Wei, arXiv:cond-mat/0403409), while its gaps are usually too narrow, and its spin splittings have had only one test against measurement (Sakano et al., arXiv:1205.3005)."}, "notes": ["The bands, and so the gap, were made self-consistent with spin–orbit coupling, with no atom moved.", "The crystal has an inversion, which with time reversal keeps every level twofold, so no band's spins are split.", "The remaining notes are on the crystal's structure and ground state.", "r²SCAN puts Cu's and Ag's filled d levels too high, so such a compound's gap is typically 1 to 2 eV too narrow, and can close."], "values": {"r²SCAN_gap_without_the_coupling_eV": 3.31, "r²SCAN_gap_with_the_coupling_eV": 3.21, "valence_top_at": "Γ", "conduction_bottom_at": "Γ", "valence_spin_splitting_meV": 0, "valence_spin_splitting_coefficient_α_eV_Å": 0, "conduction_spin_splitting_meV": 0, "conduction_spin_splitting_coefficient_α_eV_Å": 0}, "structure": {"cell": {"a": 4.001, "b": 13.349, "c": 13.544}, "sites": [["Cs", "4c", 0, 0.1163, 0.25], ["Rb", "8f", 0, 0.3701, 0.0461], ["Ag", "4c", 0, 0.8533, 0.25], ["F", "4a", 0, 0, 0], ["F", "4c", 0, 0.4416, 0.25], ["F", "8f", 0, 0.2629, 0.6258]], "relaxed_in": "r²SCAN", "starting_structure": "a calculated one from the Alexandria database"}, "ground_state": {"method": "r²SCAN", "program": "dft", "energy_above_hull_meV_per_atom": 44, "magnetic_order": "none"}, "notes_on_the_results": {"notes": ["Without the coupling, neither edge is a threefold level that lies clear of the other bands, so no split-off energy is given."]}, "run_times": {"this_property": ["r²SCAN+SOC single point with band energies (16 atoms, 24 k-points, with a search for the band edges over many further k-points): 18 s on 16 vCPUs (Intel Xeon)."]}}